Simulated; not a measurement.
{"formula": "MgNiIn", "space_group": "Pnma", "property": "relaxed structure and formation energy", "method": {"name": "r²SCAN", "program": "dft", "known_error": "On alloys and other crystals with few anions or none in our tests, it missed measured formation enthalpies by 0.05 eV per atom and volumes by 1.5% on average. Its competing phases and elements may have used any of our builds. Put on one zero, their energies agreed within 0.13 meV per atom in nine of ten, but about one magnetic run in fifty ended in another state."}, "notes": ["A learned potential took the relaxation's first steps, and DFT finished it. No distortion of lower symmetry was looked for, except any that an order of spins or orbitals brings, so the crystal may be unstable against one.", "The hull is built from a list of measured and predicted phases of these elements, in the same method. Most of those were relaxed by a learned potential and then loosely by DFT, which in a few left the potential's cell as it was.", "In our tests the cohesive energies of 22 transition metals missed by 0.4 eV per atom on average, and a compound carries its elements' errors in proportion.", "The states at the Fermi level are averaged over about 0.1 eV.", "The formation energy is relative to hcp Mg, ferromagnetic fcc Ni and tetragonal In."], "structure": {"cell": {"a": 8.451, "b": 4.336, "c": 6.156}, "sites": [["Mg", "4c", 0.1191, 0.25, 0.2269], ["Ni", "4c", 0.3926, 0.25, 0.9861], ["In", "4c", 0.152, 0.25, 0.7249]], "relaxed_in": "r²SCAN", "before_relaxation": {"source": "a calculated one from the Open Quantum Materials Database", "space_group": "Pnma", "cell": {"a": 8.562, "b": 4.346, "c": 6.189}, "sites": [["Mg", "4c", 0.119, 0.25, 0.226], ["Ni", "4c", 0.3932, 0.25, 0.9871], ["In", "4c", 0.1509, 0.25, 0.7296]]}}, "values": {"formation_energy_eV_per_atom": -0.187, "energy_above_hull_meV_per_atom": 31, "cohesive_energy_eV_per_atom": 3.11, "band_gap_eV": 0.0, "states_at_fermi_level_per_eV_per_atom": 0.4, "unenhanced_sommerfeld_coefficient_mJ_per_K2_per_mol_of_atoms": 0.95, "density_g_per_cm3": 5.82, "volume_Å3_per_atom": 18.8, "magnetic_order": "none", "dimensions_of_bonding": 3, "is_polar": false, "nearest_neighbours_Å": {"Ni–In": 2.55, "Mg–Ni": 2.61}, "neighbours": {"Mg": "4 Ni (1 at 2.61, 2 at 2.69 and 1 at 2.75 Å) and 6 In at 2.91 to 3.17 Å", "Ni": "4 In (1 at 2.55, 1 at 2.59 and 2 at 2.65 Å), 4 Mg (1 at 2.61, 2 at 2.69 and 1 at 2.75 Å) and 2 Ni at 2.83 Å", "In": "4 Ni (1 at 2.55, 1 at 2.59 and 2 at 2.65 Å) and 6 Mg at 2.91 to 3.17 Å"}, "lowest_mixture_of_other_formulas": [{"formula": "MgNi2In2", "space_group": "P-3m1", "share_of_atoms": 0.556, "formation_energy_eV_per_atom": -0.215, "structure_is_by_analogy": true}, {"formula": "Mg2NiIn", "space_group": "P6_3/mmc", "share_of_atoms": 0.444, "formation_energy_eV_per_atom": -0.171, "structure_is_from": "OQMD"}], "energy_above_that_mixture_meV_per_atom": 9}, "notes_on_the_results": {"notes": ["The crystal lies 31 meV per atom above another structure of this formula, one from Alexandria in space group Fddd. That structure has a formation energy of −0.218 eV per atom and 17.1 Å³ per atom, and is listed with 12 atoms in its primitive cell. On its own mesh of k-points, that structure's gap is zero in r²SCAN.", "No lower state came from starting with parallel or opposed spins."]}, "run_times": {"relaxation_and_ground_state": ["The learned potential PET-OMat, first guess at the structure, which DFT may not use (12 atoms): 11 s on 4 vCPUs (AMD EPYC).", "r²SCAN single point, 8 runs (12 atoms): from 12 s (144 k-points, light settings) to 56 s (144 k-points, spin-polarised, light settings) on 4 vCPUs (Intel Xeon), summing to 4.3 min.", "r²SCAN single point, 3 runs (spin-polarised, light settings): from 19 s (12 atoms, 144 k-points) to 27 s (24 atoms, 72 k-points) on 16 vCPUs (Intel Xeon), summing to 67 s.", "r²SCAN relaxation, 2 runs (12 atoms): 18 s (180 k-points, 5 steps) and 24 s (384 k-points, 4 steps) on 16 vCPUs.", "r²SCAN single point with band energies (12 atoms, 210 k-points, bands at 198 k-points): 14 s on 16 vCPUs (Intel Xeon).", "Together these used 51 vCPU-minutes."]}}